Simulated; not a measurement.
{"material": "Sc₅Si₃ on ZnO(0001)", "family": "contacts to zinc oxide and gallium oxide", "design": {"semiconductor": "ZnO", "face": "(0001)", "contact": "Sc5Si3"}, "name": "Sc₅Si₃ on ZnO(0001)", "semiconductor": "ZnO", "semiconductor_face": "(0001)", "contact": "Sc5Si3", "contact_structure": "Mn₅Si₃ type", "contact_space_group": "P6_3/mcm", "spin": "none, so any magnetic order is left out", "terminating_element": null, "segregated_element": null, "method": "Periodic cells of alternating semiconductor and contact, each with two interfaces and its own orientation of the contact, which takes the strain. The learned potential PET-MAD chose each cell's endings and arrangement. Our DFT code then relaxed all but the semiconductor's middle in r²SCAN (PAW, 480 eV). A barrier joins r²SCAN's Fermi level to the bulk's HSE06 band edges through the electrostatic potential in that middle, with spin–orbit coupling in the valence edge. It is the named face's, and the interface energy is the mean of that face's and the opposite one's. The interface energy is against the bulk semiconductor and the strained contact, whose strain energy is the learned potential's, at the chemical potentials given, which are in the middle of any range that is left free, and against the pure element for any added atoms. That with no reservoir has each cell at the potentials that favour it least, of those that the two crystals allow. A relaxation has settled once its forces are under 0.12 eV/Å and the next step promises under 0.03 eV, or once they are under 0.35 eV/Å and two steps have gained under 0.03 eV.", "check_against_measurements": {"summary": "This method failed its comparison with measurements on such contacts. Against published electron barriers of 28 contacts on ZnO and β-Ga₂O₃, it was 0.57 eV off (root mean square), and 0.28 eV too low on average. The difference between two contacts was 0.75 eV off, which is worse than the 0.25 eV of predicting none, as it makes barriers vary with the metal far more than measured ones do. Compounds and interface energies are unchecked. That comparison came before the search was made to favour stoichiometric faces, and a rerun of most of its cases was still worse than predicting none. The calculated gaps of ZnO and β-Ga₂O₃ are only 2.50 and 4.19 eV, against a measured 3.35 (as quoted in Allen's thesis, University of Canterbury, 2008) and 4.88 (as quoted by Mock et al., Physical Review B 96, 245205, 2017), so hole barriers are probably too low. So these values are this method's, and aren't known to be a real contact's.", "properties": {}}, "notes": ["on this polar face the barrier is rough, as the potential's slope in the semiconductor's middle is followed in a straight line to the face", "every interface is clean and at 0 K; the search lets the outer 3 to 4 Å of each crystal mix, which for a reactive metal can take up most or all of the contact, as that may be only 11 Å thick", "the search is short and can miss the lowest arrangement, and the barriers have no image lowering or band bending", "the k-mesh is shifted to leave out the zone's centre, so states at a band's very edge aren't sampled; a negative barrier means that the Fermi level lies in the band, and its size is rough", "VASP supplied the band edges' small steps from the k-mesh to the true extrema, and the spin–orbit shift", "in choosing the cells, any more or less O than a stoichiometric face has was priced at whichever end of the semiconductor's range of chemical potentials favours it least", "the search could add or remove outer atoms, so the element that meets the contact needn't be the one that usually ends this face"], "caution": "Some of these results are doubtful; see the notes after them.", "electron_barrier_eV": -0.14, "hole_barrier_eV": 2.64, "hse06_band_gap_eV": 2.5, "interface_energy_J_per_m2": -4.31, "interface_energy_with_no_reservoir_J_per_m2": -2.25, "values_are": "means over the cells", "cells_without_a_result": 0, "barrier_standard_error_eV": 0.27, "barrier_standard_error_is": "from the 0.27 eV by which such a contact's cells usually scatter", "chemical_potentials_against_the_elements_eV": {"Zn": -1.64, "O": -1.64, "Sc": -0.67, "Si": -1.11}, "cells": [{"contact_face": "(11-20)", "contact_strains_percent": [-3.8, -5.2], "area_angstrom2": 72.7, "formula": "O73Sc36Si18Zn64", "electron_barrier_eV": -0.14, "hole_barrier_eV": 2.64, "interface_energy_J_per_m2": -4.31, "rough_electron_barrier_at_the_opposite_face_eV": -0.19, "depth_of_the_deepest_atom_whose_bonding_differs_from_the_bulks_angstrom": 5.3, "k_mesh": [6, 2, 1], "largest_force_eV_per_angstrom": 0.095, "relaxation_settled": true, "thickest_mixed_layer_angstrom": 3.4, "contact_atoms": 54, "contact_atoms_over_3.6_angstrom_from_the_semiconductors": 23, "structure_from_the_learned_potential": {"lattice_angstrom": [[0.0, 5.61, 0.0], [-12.955, 0.0, 0.0], [1.508, 1.004, 36.284]], "species": ["Si", "Sc", "Sc", "Si", "Si", "Si", "Sc", "Si", "Si", "O", "O", "Sc", "Sc", "O", "O", "Sc", "Sc", "Sc", "Zn", "O", "O", "Zn", "O", "O", "O", "Zn", "Zn", "Sc", "Zn", "Zn", "Zn", "Zn", "O", "O", "O", "O", "O", "O", "O", "O", "Zn", "Zn", "Zn", "Zn", "Zn", "Zn", "Zn", "Zn", "O", "O", "O", "O", "O", "O", "O", "O", "Zn", "Zn", "Zn", "Zn", "Zn", "Zn", "Zn", "Zn", "O", "O", "O", "O", "O", "O", "O", "O", "Zn", "Zn", "Zn", "Zn", "Zn", "Zn", "Zn", "Zn", "O", "O", "O", "O", "O", "O", "O", "O", "Zn", "Zn", "Zn", "Zn", "Zn", "Zn", "Zn", "Zn", "O", "O", "O", "O", "O", "O", "O", "O", "Zn", "Zn", "Zn", "Zn", "Zn", "Zn", "Zn", "Zn", "O", "O", "O", "O", "O", "O", "O", "O", "Zn", "Zn", "Zn", "Zn", "Zn", "Zn", "Zn", "Zn", "Zn", "Zn", "Zn", "Zn", "Zn", "O", "O", "Zn", "Zn", "Zn", "O", "O", "O", "O", "O", "O", "Sc", "Sc", "O", "Sc", "Sc", "O", "O", "Sc", "O", "O", "O", "Sc", "Sc", "O", "O", "Sc", "Si", "Sc", "Sc", "Si", "Sc", "Si", "Si", "Si", "Sc", "Sc", "Si", "Sc", "Sc", "Sc", "Sc", "Si", "Sc", "Sc", "Si", "Si", "Sc", "Sc", "Si", "Si", "Sc", "Sc", "Si", "Sc", "Sc", "Sc", "Sc"], "cartesian_positions_angstrom": [[-2.867, 4.609, -15.7], [-10.836, 1.923, -15.356], [-7.921, 1.92, -15.195], [-9.348, 5.041, -15.203], [-6.88, 4.736, -14.918], [-11.81, 4.651, -14.772], [-2.898, 1.802, -14.251], [-5.558, 1.736, -14.104], [-0.17, 1.744, -13.962], [-11.475, 1.782, -13.396], [-8.78, 2.265, -13.362], [-4.348, 4.567, -13.254], [-1.336, 4.686, -13.134], [-2.805, 3.294, -12.854], [-2.858, 0.345, -12.812], [-9.847, 0.619, -12.466], [-7.412, 3.539, -12.45], [-11.758, 3.312, -11.933], [-6.268, 0.806, -11.931], [-8.111, 5.397, -11.747], [-5.599, 4.473, -11.707], [-1.638, 1.892, -11.623], [-0.375, 4.632, -11.237], [-10.706, 4.801, -11.234], [-10.869, 1.767, -10.877], [-4.416, 4.805, -10.121], [-2.063, 4.258, -10.097], [-12.019, 0.248, -10.032], [-3.44, 1.65, -9.982], [-8.171, 4.485, -9.997], [-6.52, 2.132, -9.966], [-9.255, 2.37, -9.963], [-11.408, 4.779, -8.351], [-12.843, 1.655, -8.395], [-1.562, 4.541, -8.172], [-4.902, 4.673, -8.169], [-8.133, 4.827, -8.116], [-9.697, 1.966, -8.11], [-6.488, 1.974, -8.043], [-3.214, 1.791, -8.029], [-11.418, 2.855, -7.662], [-1.479, 2.629, -7.599], [-3.203, 5.495, -7.488], [-6.448, 0.07, -7.492], [-9.809, 0.08, -7.516], [-4.794, 2.83, -7.457], [-8.095, 2.926, -7.394], [-0.074, 5.551, -7.389], [-9.752, 0.025, -5.565], [-11.36, 2.825, -5.662], [-6.478, 0.024, -5.535], [-8.113, 2.846, -5.469], [-3.221, -0.04, -5.533], [-4.834, 2.807, -5.506], [-0.007, -0.02, -5.484], [-1.577, 2.757, -5.612], [-11.325, 4.646, -4.89], [0.028, 1.872, -4.893], [-8.113, 4.737, -4.885], [-9.758, 1.899, -4.908], [-4.868, 4.682, -4.886], [-6.471, 1.894, -4.886], [-1.631, 4.6, -4.89], [-3.206, 1.844, -4.915], [-11.336, 4.675, -2.929], [0.0, 1.87, -2.929], [-8.097, 4.675, -2.929], [-9.716, 1.87, -2.929], [-4.858, 4.675, -2.929], [-6.478, 1.87, -2.929], [-1.619, 4.675, -2.929], [-3.239, 1.87, -2.929], [-9.716, 0.0, -2.296], [-11.336, 2.805, -2.296], [-6.478, 0.0, -2.296], [-8.097, 2.805, -2.296], [-3.239, 0.0, -2.296], [-4.858, 2.805, -2.296], [0.0, 0.0, -2.296], [-1.619, 2.805, -2.296], [-9.716, 0.0, -0.316], [-11.336, 2.805, -0.316], [-6.478, 0.0, -0.316], [-8.097, 2.805, -0.316], [-3.239, 0.0, -0.316], [-4.858, 2.805, -0.316], [0.0, 0.0, -0.316], [-1.619, 2.805, -0.316], [-11.336, 4.675, 0.316], [0.0, 1.87, 0.316], [-8.097, 4.675, 0.316], [-9.716, 1.87, 0.316], [-4.858, 4.675, 0.316], [-6.478, 1.87, 0.316], [-1.619, 4.675, 0.316], [-3.239, 1.87, 0.316], [-11.336, 4.675, 2.296], [0.0, 1.87, 2.296], [-8.097, 4.675, 2.296], [-9.716, 1.87, 2.296], [-4.858, 4.675, 2.296], [-6.478, 1.87, 2.296], [-1.619, 4.675, 2.296], [-3.239, 1.87, 2.296], [-9.716, 0.0, 2.929], [-11.336, 2.805, 2.929], [-6.478, 0.0, 2.929], [-8.097, 2.805, 2.929], [-3.239, 0.0, 2.929], [-4.858, 2.805, 2.929], [0.0, 0.0, 2.929], [-1.619, 2.805, 2.929], [-9.683, 0.085, 4.893], [-11.389, 2.866, 4.957], [-6.449, -0.044, 4.895], [-8.11, 2.864, 4.873], [-3.278, -0.13, 4.985], [-4.855, 2.765, 4.888], [-0.034, 0.055, 5.026], [-1.602, 2.771, 4.972], [-11.291, 4.765, 5.489], [0.017, 1.932, 5.75], [-8.105, 4.787, 5.662], [-9.754, 1.931, 5.571], [-4.939, 4.573, 5.625], [-6.502, 1.814, 5.442], [-1.61, 4.627, 5.553], [-3.235, 1.791, 5.391], [-7.906, 2.817, 7.214], [-10.38, 3.303, 7.83], [-5.39, 2.172, 7.597], [-1.991, 2.543, 8.18], [-9.725, 0.988, 8.171], [-3.507, 1.642, 7.362], [-11.107, 5.054, 7.504], [-3.407, -0.182, 7.881], [-12.922, -0.066, 7.93], [-7.724, 5.287, 8.057], [-13.12, 1.931, 7.837], [-1.672, 4.531, 7.791], [-4.884, 4.166, 7.777], [-6.149, 0.687, 9.093], [-7.478, 4.016, 9.652], [-0.087, 0.159, 9.936], [-7.306, 2.002, 9.977], [-12.108, 1.993, 9.942], [-3.58, -0.029, 10.01], [-1.786, 4.597, 10.239], [-5.374, 4.535, 9.731], [-2.765, 2.838, 10.032], [-10.533, 3.589, 10.817], [-9.041, 5.01, 10.791], [-10.701, 0.898, 10.966], [-5.524, 2.67, 10.924], [-0.299, 3.271, 11.074], [-11.993, 4.912, 11.516], [-3.729, 1.595, 11.193], [-8.029, 1.114, 11.718], [-8.124, 3.774, 12.211], [-9.753, 2.317, 12.322], [-1.446, 0.225, 12.707], [-6.406, 2.774, 12.772], [-1.182, 2.983, 13.031], [-5.203, 5.358, 13.394], [-7.866, 5.43, 13.621], [-10.489, 5.248, 13.755], [-11.74, 3.142, 14.301], [-3.872, 3.049, 14.119], [-2.939, 5.715, 14.843], [-12.813, 5.77, 14.844], [-7.872, 2.664, 15.054], [-9.92, 4.179, 16.076], [-5.597, 1.389, 15.724], [-10.094, 1.391, 15.762], [-5.752, 4.178, 15.826], [-7.827, 5.711, 16.682], [-2.907, 2.881, 16.753], [-12.76, 2.891, 16.834], [-11.771, 5.677, 17.461], [-3.925, 5.604, 17.392], [-1.367, 5.667, 17.842], [-7.829, 2.728, 17.849], [-5.297, 2.815, 18.266], [-10.374, 2.75, 18.344], [-9.419, 5.614, 18.882], [-6.282, 5.595, 18.834], [-1.363, 2.865, 18.991], [-3.586, 4.229, 19.902], [-12.135, 1.437, 19.955], [-3.538, 1.417, 19.813], [-12.087, 4.234, 19.899]]}, "structure_relaxed_in_r2scan": {"lattice_angstrom": [[0.0, 5.61, 0.0], [-12.955, 0.0, 0.0], [1.627, 0.99, 36.256]], "species": ["Si", "Sc", "Sc", "Si", "Si", "Si", "Sc", "Si", "Si", "O", "O", "Sc", "Sc", "O", "O", "Sc", "Sc", "Sc", "Zn", "O", "O", "Zn", "O", "O", "O", "Zn", "Zn", "Sc", "Zn", "Zn", "Zn", "Zn", "O", "O", "O", "O", "O", "O", "O", "O", "Zn", "Zn", "Zn", "Zn", "Zn", "Zn", "Zn", "Zn", "O", "O", "O", "O", "O", "O", "O", "O", "Zn", "Zn", "Zn", "Zn", "Zn", "Zn", "Zn", "Zn", "O", "O", "O", "O", "O", "O", "O", "O", "Zn", "Zn", "Zn", "Zn", "Zn", "Zn", "Zn", "Zn", "O", "O", "O", "O", "O", "O", "O", "O", "Zn", "Zn", "Zn", "Zn", "Zn", "Zn", "Zn", "Zn", "O", "O", "O", "O", "O", "O", "O", "O", "Zn", "Zn", "Zn", "Zn", "Zn", "Zn", "Zn", "Zn", "O", "O", "O", "O", "O", "O", "O", "O", "Zn", "Zn", "Zn", "Zn", "Zn", "Zn", "Zn", "Zn", "Zn", "Zn", "Zn", "Zn", "Zn", "O", "O", "Zn", "Zn", "Zn", "O", "O", "O", "O", "O", "O", "Sc", "Sc", "O", "Sc", "Sc", "O", "O", "Sc", "O", "O", "O", "Sc", "Sc", "O", "O", "Sc", "Si", "Sc", "Sc", "Si", "Sc", "Si", "Si", "Si", "Sc", "Sc", "Si", "Sc", "Sc", "Sc", "Sc", "Si", "Sc", "Sc", "Si", "Si", "Sc", "Sc", "Si", "Si", "Sc", "Sc", "Si", "Sc", "Sc", "Sc", "Sc"], "cartesian_positions_angstrom": [[-2.902, 4.523, -15.648], [-10.89, 1.971, -15.352], [-7.996, 2.037, -15.111], [-9.391, 5.272, -15.228], [-6.906, 4.927, -14.81], [-11.764, 4.672, -14.683], [-2.943, 1.832, -14.163], [-5.633, 1.447, -14.101], [-0.207, 1.822, -13.917], [-11.506, 1.823, -13.368], [-8.767, 2.322, -13.243], [-4.324, 4.627, -13.119], [-1.311, 4.726, -13.099], [-2.806, 3.308, -12.779], [-2.85, 0.376, -12.722], [-9.904, 0.677, -12.513], [-7.389, 3.508, -12.33], [-11.737, 3.34, -11.874], [-6.442, 0.72, -11.937], [-8.199, 5.364, -11.805], [-5.629, 4.418, -11.576], [-1.618, 1.875, -11.614], [-0.345, 4.626, -11.184], [-10.647, 4.83, -11.068], [-10.88, 1.782, -10.84], [-4.36, 4.834, -10.047], [-2.035, 4.144, -10.064], [-12.069, 0.303, -10.005], [-3.404, 1.732, -9.9], [-8.803, 4.574, -10.105], [-6.132, 1.967, -9.944], [-9.119, 2.247, -9.982], [-11.428, 4.791, -8.302], [-12.82, 1.661, -8.327], [-1.554, 4.533, -8.111], [-4.938, 4.657, -8.103], [-8.215, 4.808, -8.219], [-9.679, 1.924, -8.114], [-6.468, 1.959, -8.037], [-3.18, 1.786, -7.885], [-11.37, 2.866, -7.698], [-1.455, 2.633, -7.565], [-3.217, 5.475, -7.493], [-6.53, 0.037, -7.552], [-9.824, 0.073, -7.48], [-4.78, 2.814, -7.428], [-8.085, 2.939, -7.481], [-0.076, 5.55, -7.354], [-9.748, 0.019, -5.529], [-11.34, 2.824, -5.662], [-6.503, 0.012, -5.561], [-8.105, 2.844, -5.522], [-3.232, -0.056, -5.511], [-4.844, 2.799, -5.465], [-0.004, -0.018, -5.447], [-1.562, 2.756, -5.561], [-11.327, 4.638, -4.891], [0.051, 1.877, -4.894], [-8.109, 4.713, -4.894], [-9.736, 1.906, -4.925], [-4.887, 4.684, -4.901], [-6.484, 1.878, -4.907], [-1.638, 4.603, -4.891], [-3.202, 1.835, -4.93], [-11.336, 4.675, -2.929], [0.0, 1.87, -2.929], [-8.097, 4.675, -2.929], [-9.716, 1.87, -2.929], [-4.858, 4.675, -2.929], [-6.478, 1.87, -2.929], [-1.619, 4.675, -2.929], [-3.239, 1.87, -2.929], [-9.716, 0.0, -2.296], [-11.336, 2.805, -2.296], [-6.478, 0.0, -2.296], [-8.097, 2.805, -2.296], [-3.239, 0.0, -2.296], [-4.858, 2.805, -2.296], [0.0, 0.0, -2.296], [-1.619, 2.805, -2.296], [-9.716, 0.0, -0.316], [-11.336, 2.805, -0.316], [-6.478, 0.0, -0.316], [-8.097, 2.805, -0.316], [-3.239, 0.0, -0.316], [-4.858, 2.805, -0.316], [0.0, 0.0, -0.316], [-1.619, 2.805, -0.316], [-11.336, 4.675, 0.316], [0.0, 1.87, 0.316], [-8.097, 4.675, 0.316], [-9.716, 1.87, 0.316], [-4.858, 4.675, 0.316], [-6.478, 1.87, 0.316], [-1.619, 4.675, 0.316], [-3.239, 1.87, 0.316], [-11.336, 4.675, 2.296], [0.0, 1.87, 2.296], [-8.097, 4.675, 2.296], [-9.716, 1.87, 2.296], [-4.858, 4.675, 2.296], [-6.478, 1.87, 2.296], [-1.619, 4.675, 2.296], [-3.239, 1.87, 2.296], [-9.716, 0.0, 2.929], [-11.336, 2.805, 2.929], [-6.478, 0.0, 2.929], [-8.097, 2.805, 2.929], [-3.239, 0.0, 2.929], [-4.858, 2.805, 2.929], [0.0, 0.0, 2.929], [-1.619, 2.805, 2.929], [-9.697, 0.084, 4.876], [-11.391, 2.849, 4.937], [-6.459, -0.028, 4.894], [-8.11, 2.877, 4.843], [-3.288, -0.115, 4.967], [-4.874, 2.794, 4.873], [-0.046, 0.028, 4.971], [-1.642, 2.786, 4.928], [-11.294, 4.76, 5.488], [-0.021, 1.919, 5.694], [-8.122, 4.765, 5.684], [-9.732, 1.933, 5.617], [-4.956, 4.591, 5.668], [-6.525, 1.835, 5.481], [-1.626, 4.632, 5.588], [-3.27, 1.806, 5.412], [-7.997, 2.769, 7.289], [-10.774, 3.137, 7.871], [-5.43, 2.193, 7.627], [-2.029, 2.58, 8.174], [-9.832, 0.97, 8.147], [-3.558, 1.658, 7.368], [-11.14, 4.992, 7.486], [-3.347, -0.131, 7.957], [-12.91, -0.018, 7.984], [-7.713, 5.453, 8.065], [-13.267, 1.872, 7.667], [-1.658, 4.55, 7.73], [-4.871, 4.226, 7.793], [-6.135, 0.776, 9.197], [-7.474, 4.026, 9.587], [-0.025, 0.135, 9.975], [-7.251, 2.087, 10.166], [-12.024, 1.974, 10.163], [-3.537, -0.024, 10.047], [-1.736, 4.587, 10.334], [-5.352, 4.588, 9.722], [-2.718, 2.842, 10.025], [-10.493, 3.573, 10.933], [-8.989, 4.981, 10.794], [-10.665, 0.876, 11.112], [-5.452, 2.788, 10.98], [-0.295, 3.275, 11.212], [-11.942, 4.891, 11.618], [-3.676, 1.623, 11.241], [-8.037, 1.048, 11.766], [-8.016, 3.748, 12.172], [-9.667, 2.333, 12.436], [-1.381, 0.256, 12.765], [-6.228, 2.851, 12.884], [-1.132, 2.975, 13.18], [-5.177, 5.629, 13.489], [-7.789, 5.467, 13.582], [-10.418, 5.213, 13.85], [-11.622, 3.151, 14.358], [-3.747, 2.806, 14.219], [-2.855, 5.579, 14.911], [-12.773, 5.704, 14.931], [-7.772, 2.558, 15.119], [-9.79, 4.184, 16.183], [-5.418, 1.395, 15.916], [-10.023, 1.4, 15.782], [-5.697, 4.187, 15.721], [-7.725, 5.778, 16.659], [-2.75, 2.859, 16.753], [-12.683, 2.903, 16.916], [-11.643, 5.766, 17.563], [-3.884, 5.348, 17.49], [-1.27, 5.634, 17.855], [-7.713, 2.704, 17.92], [-5.135, 2.988, 18.257], [-10.324, 2.64, 18.361], [-9.304, 5.589, 18.927], [-6.228, 5.538, 18.858], [-1.273, 2.965, 19.121], [-3.559, 4.219, 20.122], [-12.097, 1.431, 20.054], [-3.435, 1.409, 19.659], [-11.926, 4.239, 19.903]]}}], "notes_on_the_results": {"notes": ["in cell 1 one or more of the contact's atoms have at least four O neighbours, as in their oxide, which the mixed layer's thickness can miss; the barrier is that of this reacted interface", "in cell 1 the two interfaces together hold much more O than the semiconductor's formula gives, as the search could add and remove atoms; a real contact with less O to draw on could have another barrier", "at electron barriers under 0.37 eV the Fermi level is inside r²SCAN's own conduction band, whose electrons may hold the barrier up", "in its cell the two crystals have mixed, so the interface isn't abrupt: the barrier there is that of the mixed layer found, and not of the contact's own crystal and face, and the interface energy includes the heat of that reaction, as far as this thin cell and short search let it go", "the search could add or remove atoms at the chemical potentials given, as if from a reservoir, and the interface energy includes what that gained; had the two crystals been their only source, with pure elements left over, the same cells would give −2.25 J/m², or less if those elements reacted in turn"]}, "run_times": ["structure search with the learned potential PET-MAD (191 atoms): 1,261 s on 16 vCPUs (AMD EPYC).", "r²SCAN relaxation in our DFT code (191 atoms): 527 s on 16 vCPUs (Intel Xeon).", "r²SCAN single point in our DFT code (191 atoms): 772 s on 16 vCPUs (AMD EPYC)."]}